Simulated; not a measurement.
{"step": "CHCHCHCHC* → CHCHC* + C2H2*", "face": "HfSi(210)", "about": "Part of a network of reactions for the thermal atomic layer deposition of HfSi on itself. The slab was cut from the crystal at rev-vdW-DF2's lattice (a = 6.878, b = 3.778, c = 5.234 Å), and is 6.0 Å thick, with its lowest 42% of atoms held and Si outermost. In rev-vdW-DF2 it had the lowest surface energy of 39 endings of 9 low-index faces that aren't polar, each in its smallest cell, at chemical potentials midway between those of the film's equilibria with its two neighbouring solids. In rev-vdW-DF2's tests of this slab with Cl, CO and an adatom, a finer k-mesh than the energies' moved an energy of adsorption by up to 0.004 eV (0.2%), a wider cell (where the site was the same) by 0.009 eV (0.5%), and more held layers by 0.07 eV (4.1%), where the percentages are of those energies' mean size.", "method": "Plane-wave PAW DFT in our DFT code. rev-vdW-DF2 made the structures and vibrations, from starts that learned potentials proposed, and r²SCAN+rVV10, optB88-vdW and RPBE are single points on those structures. optB88-vdW is close kin to rev-vdW-DF2, so their agreement shows little, and RPBE has no dispersion, so it binds large fragments too weakly. A star marks what is adsorbed. Each fragment is alone in its cell on a clean face, where a film that grows is crowded and rough. Energies are electronic, with no zero-point energy unless they say so. The slab is Hf24Si24, with its lowest 20 atoms held, in a cell of 1.07 nm² by 22.5 Å, with a dipole correction. Its k-mesh is 2×2 shifted for structures and 3×3 for energies, which are extrapolated from a Gaussian smearing of 0.2 eV. Each energy had a search for lower electronic states. rev-vdW-DF2's also tested for a magnet, and the other methods have spin only where it found one. Wavenumbers are with the slab held still, so by the reduced mass the stretch of a bond to one of its atoms is too low, by up to about half where that atom is much the lighter. Reactants and products are each at their lowest found, and apart, from runs that aren't among those timed here. Atoms count as bonded within 1.22 times the sum of their covalent radii plus 0.1 Å, and hollows of different stacking aren't told apart.", "search": "The learned potential PET-MAD began 18 scans and 40 guesses with the bonds half made, and refined the lowest, which it also tried at 24 other places. Another learned potential climbed from 32 copies of the lowest tops. DFT tried 4 of the lowest paths, and a lower one may exist. Moves between sites and conformers are taken to be faster than the step. One calculator jumped between all these structures, which is the likely cause of any warning on its trajectory's energy.", "known_errors": ["Against 15 barriers of small molecules on Ru, Rh, Ir and NiAl, derived from measurements (three are those of functionals that match molecular beams, one of them RPBE), the mean absolute error was 0.41 eV (46% of the mean size) in rev-vdW-DF2, 0.50 (55%) in r²SCAN+rVV10, 0.35 (39%) in optB88-vdW and 0.16 (18%) in RPBE. On average rev-vdW-DF2 put the 7 from the gas 0.56 eV (77%) too low, the 5 splittings on the surface 0.29 eV (31%) too low and the 3 recombinations 0.28 eV (22%) too high. In rev-vdW-DF2, 29 differences between them of over 0.2 eV (0.87 on average) were 58% off, and 86% had the right sign. So rev-vdW-DF2 missed our pass mark (0.2 eV and 25%, with differences under 50% off and 85% right in sign). RPBE met it. Trends between faces are barely tested. No measured case had a halogen, a precursor or a large ligand, or was on Mo or a silicide.", "A random 162 steps were searched again on PET-MAD alone, about three times as hard and from another seed. In rev-vdW-DF2 its top was over 0.1 eV lower (about 14% of a typical barrier) in 24, and that much higher in 11. Only 10 of the lower ones were converged saddles that lead to the products, and those were at most 0.5 eV lower.", "As a test of the program alone, VASP made r²SCAN+rVV10 single points on the same structures for 1099 steps of smaller fragments without spin. Its barriers differed from our DFT code's by a mean 0.004 eV (0.6% of their mean size), and by at most 0.03."], "outcome": "The top is a saddle that was converged on DFT's forces, with a negative curvature along its mode. DFT relaxations from its two sides gave the structures before and after it. Those could stop at 0.05 eV/Å, so either may be a shelf and no true minimum.", "top_above_the_reactants_eV": {"rev-vdW-DF2": 1.6, "r²SCAN+rVV10": 1.69, "optB88-vdW": 1.67, "RPBE": 1.75, "range": "0.15 eV, 9% of their mean size (0.09 eV without RPBE)"}, "reaction_energy_eV": {"rev-vdW-DF2": 0.32, "r²SCAN+rVV10": 0.33, "optB88-vdW": 0.37, "RPBE": 0.47, "range": "0.15 eV, 40% of their mean size (0.05 eV without RPBE)", "signs": "agree"}, "rates": {"about": "By transition-state theory, at kT/h over the highest in free energy of the top and the two sides, with no tunnelling, diffusion or count of equivalent paths. Where two fragments meet, a constant is per site, and is to be multiplied by both coverages. The adsorbate's atoms vibrate harmonically on a rigid slab, with imaginary modes and those under 50 cm⁻¹ raised to that, which understates the entropy of what is loosely bound.", "°C": [200, 300, 400], "forward": {"rev-vdW-DF2_zero_point_change_to_the_top_eV": -0.08, "rev-vdW-DF2_prefactor_over_the_top_at_300_°C_per_s": "3.9e+12", "log10_rate_constant_per_s": {"rev-vdW-DF2": [-3.6, -0.7, 1.3], "r²SCAN+rVV10": [-4.6, -1.6, 0.6], "optB88-vdW": [-4.4, -1.4, 0.7], "RPBE": [-5.2, -2.1, 0.2], "range": [1.6, 1.4, 1.1], "range_without_RPBE": [1.0, 0.9, 0.7]}}, "backward": {"rev-vdW-DF2_zero_point_change_to_the_top_eV": -0.01, "rev-vdW-DF2_prefactor_over_the_top_at_300_°C_per_s": "4.7e+12", "log10_rate_constant_per_s": {"rev-vdW-DF2": [-0.8, 1.6, 3.2], "r²SCAN+rVV10": [-1.7, 0.8, 2.6], "optB88-vdW": [-1.1, 1.3, 3.0], "RPBE": [-0.9, 1.5, 3.2], "range": [0.9, 0.8, 0.6], "range_without_RPBE": [0.9, 0.8, 0.6]}}}, "in_rev-vdW-DF2": {"apart": {"CHCHCHCHC*": "C to 2 Hf and 1 Si (×2); C to 1 Hf (×2); H to 1 Hf", "C2H2*": "C to 2 Hf and 1 Si (×2)", "CHCHC*": "C to 2 Hf and 1 Si (×2); C to 1 Hf"}, "along_the_path": {"before": {"eV_against_the_top_on_the_structures_mesh": -0.04, "parting_C4–C6_Å": 1.64, "bonded": "C to 2 Hf and 1 Si (×2); C to 1 Hf; C to 2 Hf; C to 1 Hf and 1 Si"}, "top": {"eV_against_the_top_on_the_structures_mesh": 0.0, "parting_C4–C6_Å": 1.87, "bonded": "C to 2 Hf and 1 Si (×2); C to 1 Hf; C to 2 Hf; C to 1 Hf and 1 Si"}, "after": {"eV_against_the_top_on_the_structures_mesh": -0.47, "parting_C4–C6_Å": 2.7, "bonded": "C to 2 Hf and 1 Si (×2); C to 1 Hf; C to 2 Hf; C to 1 Hf and 1 Si; H to 1 Hf"}}, "at_the_top": {"bonds_to_the_slab_Å": {"C1–Si(s)": [1.98], "C1–Hf(s)": [2.13, 2.35], "C2–Hf(s)": [2.42], "C4–Hf(s)": [2.29, 2.6], "C6–Si(s)": [1.92], "C6–Hf(s)": [2.38], "C8–Si(s)": [1.99], "C8–Hf(s)": [2.28, 2.45]}, "own_bonds_Å": {"C1–C2": 1.42, "C2–H3": 1.1, "C2–C4": 1.44, "C4–H5": 1.11, "C4–C6": 1.87, "C6–H7": 1.1, "C6–C8": 1.5, "C8–H9": 1.11}, "bader_charge_e": -3.44, "bader_charges_e": {"C1": -1.24, "C2": -0.15, "H3": 0.04, "C4": -0.47, "H5": 0.03, "C6": -0.7, "H7": 0.07, "C8": -1.05, "H9": 0.02}, "work_function_eV": {"clean": 4.4, "with_it": 4.06}, "d_band_centre_of_the_bonded_atoms_when_clean_eV": 1.42, "largest_move_of_a_slab_atom_Å": 0.38, "wavenumbers_cm-1": "258i 241 302 342 371 414 421 435 478 532 558 661 675 764 829 925 957 1019 1034 1160 1161 1181 1319 2880 2915 3001 3008", "structure_Å": "C1 0.00 0.00 0.95; C2 1.20 -0.34 1.62; H3 1.21 -1.07 2.44; C4 2.42 0.34 1.26; H5 3.30 0.08 1.88; C6 1.95 2.15 1.25; H7 1.78 2.25 2.32; C8 2.71 3.29 0.63; H9 3.12 4.03 1.35; Hf(s) 1.34 -0.99 -0.71; Hf(s) -1.68 0.24 -0.33; Si(s) 0.48 1.72 0.09; Hf(s) 3.45 1.44 -0.46; Si(s) 1.57 3.69 -0.95; Hf(s) 4.09 4.69 -0.84"}}, "run_times": ["a search for a fragment's poses with the learned potential PET-MAD (57 atoms): 462 s on 16 vCPUs (Intel Xeon).", "a search for a step's saddles with the learned potential PET-MAD (57 atoms): 570 s on 16 vCPUs (AMD EPYC).", "rev-vdW-DF2 search for a saddle and its ends in our DFT code, with the learned potential PET-MAD choosing the steps, 2 runs (57 atoms): 682 to 1,553 s each on 16 vCPUs (Intel Xeon).", "rev-vdW-DF2 relaxation of a slab in our DFT code (48 atoms): 69 s on 16 vCPUs (Intel Xeon).", "rev-vdW-DF2 single point on a slab in our DFT code, with a search for lower electronic states, 3 runs (48 to 57 atoms): 25 to 263 s each on 16 vCPUs (Intel Xeon).", "r²SCAN+rVV10 single point on a slab in our DFT code, with a search for lower electronic states, 2 runs (48 to 57 atoms): 90 to 122 s each on 16 vCPUs (AMD EPYC).", "optB88-vdW single point on a slab in our DFT code, with a search for lower electronic states, 2 runs (48 to 57 atoms): 31 to 50 s each on 16 vCPUs (AMD EPYC).", "RPBE single point on a slab in our DFT code, with a search for lower electronic states, 2 runs (48 to 57 atoms): 24 to 71 s each on 16 vCPUs (AMD EPYC, Intel Xeon).", "searches for saddles and their ends with a learned potential, and not DFT (57 atoms): 28 s on one shared H100.", "rev-vdW-DF2 force constants of an adsorbate by finite differences in our DFT code, 2 runs (57 atoms): 299 to 302 s each on 16 vCPUs (AMD EPYC)."]}